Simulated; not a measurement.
{"formula": "RbNa2BO3", "space_group": "Pmmn", "property": "relaxed structure and formation energy", "method": {"name": "r²SCAN", "program": "dft", "known_error": "On oxides and halides in our tests, it missed measured formation enthalpies by 0.07 eV per atom and volumes by 1% on average. Its competing phases and elements may have used any of our builds. Put on one zero, their energies agreed within 0.13 meV per atom in nine of ten, but about one magnetic run in fifty ended in another state."}, "notes": ["A learned potential took the relaxation's first steps, and DFT finished it. No distortion of lower symmetry was looked for, except any that an order of spins or orbitals brings, so the crystal may be unstable against one.", "The hull is built from a list of measured and predicted phases of these elements, in the same method. Most of those were relaxed by a learned potential and then loosely by DFT, which in a few left the potential's cell as it was.", "A label such as O1 counts that element's sites, in the structure's order.", "The formation energy is relative to bcc Rb, bcc Na, α-rhombohedral B and O₂ molecules.", "Our list of phases has no other structure of this formula, so none was compared.", "The gap in r²SCAN is typically 20 to 30% too narrow, by our tests."], "structure": {"origin_choice": 2, "cell": {"a": 5.668, "b": 6.084, "c": 5.526}, "sites": [["Rb", "2a", 0.25, 0.25, 0.1104], ["Na", "4e", 0.25, 0.5187, 0.6343], ["B", "2b", 0.25, 0.75, 0.2133], ["O", "2b", 0.25, 0.75, 0.9639], ["O", "4f", 0.5398, 0.25, 0.655]], "relaxed_in": "r²SCAN", "before_relaxation": {"source": "a measured one from the Crystallography Open Database", "space_group": "Pmmn", "origin_choice": 2, "cell": {"a": 5.68, "b": 6.133, "c": 5.549}, "sites": [["Rb", "2a", 0.25, 0.25, 0.113], ["Na", "4e", 0.25, 0.5182, 0.6368], ["B", "2b", 0.25, 0.75, 0.213], ["O", "2b", 0.25, 0.75, 0.966], ["O", "4f", 0.5411, 0.25, 0.6551]]}}, "values": {"formation_energy_eV_per_atom": -2.14, "energy_above_hull_meV_per_atom": 0, "cohesive_energy_eV_per_atom": 4.66, "band_gap_eV": 3.84, "gap_is_direct": false, "least_direct_gap_eV": 4.09, "density_g_per_cm3": 3.32, "volume_Å3_per_atom": 13.61, "magnetic_order": "none", "dimensions_of_bonding": 3, "is_polar": false, "nearest_neighbours_Å": {"B–O": 1.38, "Na–O": 2.3, "Rb–O": 2.86}, "neighbours": {"Rb": "12 O at 2.86 to 3.51 Å and 4 Na (2 at 3.10 and 2 at 3.32 Å) [4 more Na at 3.46 Å]", "Na": "5 O (1 at 2.30, 2 at 2.32 and 2 at 2.44 Å) [distorted NaO₅ square pyramid]", "B": "3 O (1 at 1.38 and 2 at 1.40 Å)", "O1": "1 B at 1.38 Å, 2 Na at 2.30 Å and 4 Rb (2 at 2.86 and 2 at 3.15 Å)", "O2": "1 B at 1.40 Å, 4 Na (2 at 2.32 and 2 at 2.44 Å) and 4 Rb (1 at 3.01, 1 at 3.43 and 2 at 3.51 Å)"}, "shortest_distances_of_other_pairs_Å": {"Na–B": 2.72, "Na–Na": 2.81, "Rb–B": 3.09}, "lowest_mixture_of_other_formulas": [{"formula": "Na3BO3", "space_group": "P2_1/c", "share_of_atoms": 0.667, "formation_energy_eV_per_atom": -2.142, "structure_is_from": "the Materials Project"}, {"formula": "Rb3BO3", "space_group": "P2_1/c", "share_of_atoms": 0.333, "formation_energy_eV_per_atom": -2.045, "structure_is_by_analogy": true}], "energy_above_that_mixture_meV_per_atom": -31}, "measured": ["Measured at an unlisted temperature: a = 5.680 Å, b = 6.133 Å and c = 5.549 Å (Schlager and Hoppe, Australian Journal of Chemistry, 1992; COD 1511251). The relaxed volume is 1.4% smaller. In the measured cell, the relaxed fractional coordinates put every atom within 0.02 Å of its measured place.", "Measured: volume 13.81 Å³/atom (diffraction)."], "notes_on_the_results": {"notes": ["Through its 5 O, Na shares a face with 1 Na, edges with 3 Na and 1 B, and corners with 4 Na (Na–O–Na 136°) and 3 B. Through its 3 O, B shares edges with 2 Na, and corners with 6 Na. That count leaves out Rb.", "The relaxed crystal is itself among the listed phases, one from the Materials Project, and the Materials Project or the COD lists a sample in its space group.", "No moments survive from a start with parallel spins.", "The band gap is indirect, from the zone-boundary point k = (0, 0, 0.5) to Γ. The least direct gap lies at Γ. Here k is in the reciprocal axes of the conventional cell."]}, "run_times": {"relaxation_and_ground_state": ["r²SCAN single point, 2 runs (14 atoms): 11 s (54 k-points, spin-polarised) and 12 s (200 k-points) on 4 vCPUs (AMD EPYC).", "r²SCAN relaxation (14 atoms, 54 k-points, 6 steps): 13 s on 4 vCPUs (AMD EPYC).", "r²SCAN single point with band energies (14 atoms, 54 k-points, bands at 94 k-points): 8 s on 16 vCPUs (AMD EPYC).", "r²SCAN single point with band energies (14 atoms, 54 k-points, bands at 8 k-points): 8 s on 4 vCPUs (AMD EPYC).", "Together these used 5.1 vCPU-minutes."]}}